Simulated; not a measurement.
{"formula": "CaAgSbTe3", "space_group": "P2_1/m", "property": "point defect", "of": {"defect": "Te vacancy", "site": ["Te", "2e", 0.7372, 0.25, 0.9901]}, "method": {"name": "r²SCAN+rVV10 supercell at one k-point, searched from several starting structures in PBEsol, corrected for its size, and set against HSE06's band edges", "program": "VASP 6.6.1, with our DFT code for the band edges and the permittivity, and pydefect 0.10.1 for the correction", "known_error": "Seven anion vacancies' levels were 0.6 eV from measured ones on average; formation energies were 0.5 eV off for Schottky and Frenkel pairs, nearly all in halides, and a like calculation of neutral oxygen vacancies was 0.8 eV off."}, "notes": ["The remaining notes are on the crystal's structure and ground state.", "r²SCAN+rVV10 puts Cu's and Ag's filled d levels too high, so such a compound's gap is typically 0.6 to 1.1 eV too narrow, and can close.", "With spin–orbit coupling a gap in r²SCAN+rVV10 is usually too narrow, so it needn't be nearer the real one than the gap without."], "caution": "Some of these results are doubtful; see the notes after them.", "values": {"host_band_gap_eV": 1.22, "stable_charges": [2, 0], "further_charges_may_be_stable": true, "transition_levels": [{"charges": "+2/0", "above_valence_band_eV": 0.37, "below_conduction_band_eV": 0.85}], "formation_energy_with_fermi_level_at_valence_band_top_eV": {"+2": 0.88, "+1": 1.68, "0": 1.62}, "formation_energy_with_fermi_level_in_mid_gap_eV": 1.62, "growth_for_these_energies": {"favours_the_defect": "most", "chemical_potentials_from_elements_at_0_K_eV": {"Te": -0.2}, "in_equilibrium_with": ["the phases into which the crystal would decompose, in its place", "solid Sb₂Te₃ from the Materials Project", "solid Sb₈Te₉"]}}, "structure": {"cell": {"a": 8.771, "b": 4.334, "c": 9.632, "beta": 102}, "sites": [["Ag", "2e", 0.0758, 0.25, 0.0797], ["Ca", "2e", 0.1802, 0.25, 0.7575], ["Sb", "2e", 0.6698, 0.25, 0.6532], ["Te", "2e", 0.0972, 0.25, 0.3831], ["Te", "2e", 0.5792, 0.25, 0.3379], ["Te", "2e", 0.7372, 0.25, 0.9901]], "relaxed_in": "r²SCAN+rVV10", "starting_structure": "a calculated one from the Alexandria database"}, "ground_state": {"method": "r²SCAN+rVV10", "program": "our DFT code", "energy_above_hull_meV_per_atom": 73, "magnetic_order": "none"}, "notes_on_the_results": {"notes": ["Charges from +2 to 0 were calculated, in a supercell of 48 atoms whose images lie 11.6 Å apart. There, at one mean-value k-point, away from Γ, VASP relaxed eight defect structures with PBEsol, and then, with r²SCAN+rVV10, the best at each charge that the defect held. A relaxation stops, often at its first step in the second functional, once it is predicted to gain under 4 meV more in the first or 8 meV in the second, and that gain is counted. One that runs out of steps may have up to 50 meV left. The size correction (after Kumagai and Oba) uses a static permittivity of 28 to 100 by axis. Of three sites it is on the one that is lowest at a charge of +2, by 0.02 and 0.26 eV in PBEsol. Its other charges were started only there, and on another site its levels may differ.", "Aligned by the mean electrostatic potential, HSE06's valence-band top lies 0.26 eV below r²SCAN+rVV10's, and its conduction-band bottom 0.06 eV above r²SCAN+rVV10's, whose gap is 0.90 eV with the supercell's settings. These values leave out spin–orbit coupling, which narrows the ground state's gap by 0.22 eV. Unless it is said below, a deep level stays put while those edges move, so its depth changes by that edge's shift.", "The level (+2/0) takes more than one electron at once (negative U), and there the charge +1 lies 0.42 eV higher.", "At a charge of +2, its 3 nearest Ag (at first 2.88 to 2.92 Å away) move about 0.3 Å outwards, its nearest Sb (at first 3.18 Å away) moves about 0.05 Å outwards, and its 2 nearest Ca (at first 3.22 Å away) move about 0.3 Å outwards. At a charge of 0, its 3 nearest Ag (at first 2.88 to 2.92 Å away) move by up to 0.1 Å outwards and 0.2 Å inwards, its nearest Sb (at first 3.18 Å away) moves about 0.75 Å inwards, and its 2 nearest Ca (at first 3.22 Å away) move about 0.25 Å outwards.", "These energies put the crystal 73 meV per atom above its competing phases of other formulas, so it is taken as level with them, which narrows the chemical potentials' range or fixes them.", "At a charge of +1 the defect can capture a hole from the valence-band top, which frees 0.79 eV. Its luminescence isn't settled, since with the atoms held the charge of +2 didn't stay on the defect, so these numbers are only for information. The atoms then move, by 10.7 amu^½ Å in mass-weighted distance, and give 0.47 eV to phonons, so the emission peaks at 0.32 eV. Of that relaxation, 0.07 eV is the correction for the cell's size, mostly for the ions' polarisation beyond it. The motion and its forces are only those within the cell. By the forces that set off that motion, the phonons' mean energy is 8 meV, and so the Huang–Rhys factor is 56. That makes the band 0.15 eV wide at half its height in the cold, and 0.37 eV at 300 K. The two states' parabolas cross 0.06 eV up, which is the classical barrier to capture without light. Any error in HSE06's gap passes into these energies. This capture is at the level (+2/+1), 0.79 eV above the valence-band top and 0.42 eV below the conduction-band bottom. That isn't among the levels above, since the state at a charge of +1 misses being stable by 0.42 eV where it comes nearest. In that state, with one unpaired electron and 46% of the atoms' spin on one Te and one Sb, its 3 nearest Ag (at first 2.88 to 2.92 Å away) move about 0.05 Å inwards, its nearest Sb (at first 3.18 Å away) moves about 0.45 Å inwards, and its 2 nearest Ca (at first 3.22 Å away) move about 0.25 Å outwards.", "No run was made at a negative charge, since the search stops where PBEsol shows no level of the defect's own for more electrons, so such a state isn't ruled out.", "A separate search, for the crystal's doping limits, found this defect lower, with a formation energy at the valence-band top of 2.63 eV at a charge of −1, 2.44 eV at −2 and 2.85 eV at −3, though perhaps on another site. So a stable charge or a level may be missing or wrong here.", "No growth is in equilibrium with so unstable a crystal. Its own atoms' chemical potentials are on average 0.07 eV higher than those that are used, and one element's may be many times that, which would shift the formation energies, but not the levels."]}, "run_times": {"this_property": ["Our DFT code, r²SCAN single point, 2 runs (12 atoms): 12 s (30 k-points) and 23 s (120 k-points) on 4 vCPUs (AMD EPYC).", "Our DFT code, r²SCAN single point with band energies (12 atoms, 72 k-points, bands at 92 k-points): 21 s on 16 vCPUs (AMD EPYC).", "Our DFT code, r²SCAN single point with band energies, 3 runs (12 atoms): from 26 s (72 k-points, bands at 21 k-points) to 33 s (70 k-points, bands at 4 k-points) on 4 vCPUs, summing to 88 s.", "Our DFT code, HSE06 single point with band energies (12 atoms, 48 k-points, bands at 4 k-points): 3.1 min on 16 vCPUs (AMD EPYC).", "Our DFT code, HSE06 single point (12 atoms, 48 k-points): 1.9 min on 16 vCPUs (AMD EPYC).", "Our DFT code, r²SCAN DFPT Γ-point phonons, permittivity and Born charges with their ground state (12 atoms, 72 k-points, 216-point k-mesh for the density and further k-points of its own for the field's response): 8.4 min on 16 vCPUs (Intel Xeon).", "pydefect, finite-size charge corrections, 10 runs: 2 to 4 s each on 4 vCPUs, summing to 31 s.", "Its runs, timed or not, include those on the perfect crystal, and any on an element, but not those behind its hull of competing phases."]}}